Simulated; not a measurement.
{"formula": "C14H6AgN7O3", "space_group": "Cm", "property": "band gap under pressure", "method": {"name": "r²SCAN+rVV10, from cells of slightly less and more volume with the shape and atoms relaxed, at 0 K", "program": "dft", "known_error": "In our tests of r²SCAN on nine mostly stiff crystals without moments, the gap's dE/d ln V was on average 1.0 eV from the measured one and its dE/dP 7 meV per GPa, though a soft crystal's error per GPa can be many times that."}, "notes": ["Its molecules, chains or layers are only weakly bound to one another, so the modulus, and any slope per GPa, is rough.", "The remaining notes are on the crystal's structure and ground state.", "r²SCAN+rVV10 puts Cu's and Ag's filled d levels too high, so such a compound's gap is typically 0.6 to 1.1 eV too narrow, and can close."], "caution": "Some of these results are doubtful; see the notes after them.", "values": {"gap_slope_with_pressure_meV_per_GPa": -55.8, "gap_slope_with_log_volume_eV": 0.81, "least_direct_gap_slope_with_log_volume_eV": 0.83, "hydrostatic_bulk_modulus_GPa": 14.5}, "structure": {"cell": {"a": 7.266, "b": 24.226, "c": 5.238, "beta": 127.97}, "sites": [["Ag", "2a", 0.0185, 0, -0.0064], ["C", "4b", 0.0738, 0.1332, 0.6263], ["C", "4b", 0.1106, 0.0889, 0.4927], ["C", "4b", 0.2311, 0.1426, 0.9651], ["C", "4b", 0.2347, 0.3433, 0.0882], ["C", "4b", 0.2828, 0.3892, 0.9803], ["C", "4b", 0.3379, 0.2865, 0.5468], ["C", "4b", 0.3812, 0.3319, 0.4183], ["O", "2a", 0.3621, 0, 0.0304], ["O", "2a", 0.5057, 0, 0.5379], ["O", "2a", 0.7374, 0, 0.4057], ["N", "2a", 0.5358, 0, 0.3277], ["N", "4b", 0.3043, 0.2507, 0.659], ["N", "4b", 0.3605, 0.1495, 0.2419], ["N", "4b", 0.4667, 0.4221, 0.1768], ["H", "4b", 0.0866, 0.3172, 0.919], ["H", "4b", 0.1692, 0.3998, 0.7254], ["H", "4b", 0.2589, 0.0616, 0.6458]], "relaxed_in": "r²SCAN+rVV10", "starting_structure": "a measured one from the Crystallography Open Database"}, "ground_state": {"method": "r²SCAN+rVV10", "program": "dft", "energy_above_hull_meV_per_atom": 475, "band_gap_eV": 1.58, "magnetic_order": "none"}, "notes_on_the_results": {"notes": ["With 2% less and more volume (steps of 0.02 in ln V), and the shape and atoms relaxed, the pressure changes by +0.32 and −0.26 GPa, which is a bulk modulus of 14.5 GPa. Each 1% of volume changes a by 0.49%, b by 0.01% and c by 0.84%, and the angles too.", "The r²SCAN+rVV10 gap changes by −19 meV when squeezed and by +14 meV when stretched, so dE/d ln V is 0.81 eV and dE/dP is −55.8 meV per GPa.", "The least direct gap changes by −19 meV when squeezed and by +15 meV when stretched, so its dE/d ln V is 0.83 eV and its dE/dP is −57.4 meV per GPa.", "A slope of under 1 eV in the volume is within the method's error, so even its sign is unsure.", "The remaining notes are on the crystal's structure and ground state.", "Its volume ends 5% smaller than in the measured structure from which it began. The calculation leaves out thermal and zero-point expansion."]}, "run_times": {"this_property": ["r²SCAN+rVV10 relaxation in a fixed cell, 9 runs (31 atoms, 112 k-points): from 24 s (4 steps) to 66 s (6 steps) on 16 vCPUs (AMD EPYC), summing to 6.6 min.", "r²SCAN+rVV10 single point with band energies, 3 runs (31 atoms): from 10 s (30 k-points, bands at 42 k-points) to 15 s (24 k-points, bands at 42 k-points) on 16 vCPUs (AMD EPYC), summing to 37 s.", "Together these used 1.9 vCPU-hours."]}}